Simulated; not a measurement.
{"formula": "GeS2", "space_group": "P4_2/nmc", "property": "dielectric response", "method": {"name": "r²SCAN perturbation theory for the field, and r²SCAN+rVV10 finite displacements for the vibrations, at 0 K", "program": "dft", "known_error": "In our tests against measurements, in r²SCAN, electronic permittivities of main-group and closed-shell compounds were typically 4% too high (65 crystals), and static ones under 20 were 4% off (85, mostly measured at room temperature)."}, "notes": ["The indices and the reflectance, at normal incidence, hold well below the gap and above the vibrations, and the polarisability is by Clausius and Mossotti's relation. A single permittivity is a mean over directions, and the single index and the reflectance follow from the mean electronic permittivity. The principal indices are listed lowest first, and the birefringence is their spread.", "Tensors have x along a and y in the plane of a and b, and a Born tensor is that of the atom at its site's listed position, with a row for each direction of the field.", "The listed frequencies are harmonic, at Γ and transverse, with each degenerate set given once. Stability away from Γ wasn't calculated.", "The remaining notes are on the crystal's structure and ground state.", "A real form can lie above another if it is made at high pressure or temperature. DFT can also misrank two forms, as r²SCAN puts rutile above anatase, and hcp Co above bcc.", "The gap in r²SCAN+rVV10 is typically 20 to 30% too narrow, by our tests."], "caution": "The crystal's structure or ground state is in some doubt; see the notes after the results.", "values": {"static_permittivity": 8.51, "electronic_permittivity": 5.63, "ionic_permittivity": 2.88, "refractive_index": 2.37, "principal_refractive_indices": [2.217, 2.446, 2.446], "birefringence": 0.229, "reflectance_below_the_gap": 0.166, "electronic_polarisability_Å3_per_formula_unit": 9.63, "static_permittivity_tensor": [[10.2, 0, 0], [0, 10.2, 0], [0, 0, 5.17]], "electronic_permittivity_tensor": [[5.98, 0, 0], [0, 5.98, 0], [0, 0, 4.91]], "born_charges_e": [{"site": "Ge", "mean": 2.82, "tensor": [[3.45, 0, 0], [0, 3.45, 0], [0, 0, 1.55]]}, {"site": "S", "mean": -1.41, "tensor": [[-0.83, 0, 0], [0, -2.62, 0], [0, 0, -0.77]]}], "infrared_active_frequencies_cm-1": [126, 336, 452], "permittivity_that_each_adds": [1.23, 1.57, 0.09], "other_optical_frequencies_cm-1": [41, 57, 136, 345, 353, 356, 463], "highest_polar_longitudinal_frequency_cm-1": 464}, "measured": ["Measured on GeS2 (amorphous): refractive index 2.1635 (at 532 nm).", "Measured on GeS2 (amorphous): refractive index 2.2 (at 589 nm)."], "structure": {"origin_choice": 2, "cell": {"a": 3.476, "c": 11.006}, "sites": [["Ge", "2a", 0.75, 0.25, 0.75], ["S", "4d", 0.25, 0.25, 0.1221]], "relaxed_in": "r²SCAN+rVV10", "starting_structure": "a calculated one from the Materials Project"}, "ground_state": {"method": "r²SCAN+rVV10", "program": "dft", "energy_above_hull_meV_per_atom": 26, "magnetic_order": "none"}, "notes_on_the_results": {"notes": ["Of the 2.88 that the ions add to the mean permittivity, 1.57 comes from the vibration at 336 cm⁻¹ (kinetic energy 72% S and 28% Ge) and 1.23 from that at 126 cm⁻¹ (81% S and 19% Ge). The polar vibrations' mean frequency, weighted by what each adds and taken over inverse squares, is 178 cm⁻¹.", "The lowest optical vibration's kinetic energy is 57% Ge and 43% S, and the highest one's 54% S and 46% Ge.", "The structure's symmetry forbids piezoelectricity.", "The remaining notes are on the crystal's structure and ground state.", "The crystal lies 26 meV per atom above another structure of this formula, a measured one (COD 1528803) in space group I-42d, whose strongest bonds, judged by their lengths, form a three-dimensional network."]}, "run_times": {"this_property": ["r²SCAN+rVV10 finite-difference Γ-point phonons with their ground state (6 atoms, 128 k-points): 15 s on 16 vCPUs (Intel Xeon).", "r²SCAN DFPT permittivity and Born charges with their ground state (6 atoms, 128 k-points, 432-point k-mesh for the density and further k-points of its own for the field's response): 62 s on 4 vCPUs (AMD EPYC).", "Together these used 8.1 vCPU-minutes."]}}